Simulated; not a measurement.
{"material": "amorphous Cu₇₄Y₂₆", "nominal_atomic_percent": {"Cu": 74.0, "Y": 26.0}, "how_its_cells_were_made": "The learned potential PET-MAD-S 1.6 cooled 6 melts of about 100 atoms (starting temperature 1500 to 1700 K) at 12 to 13 K/ps, with its pressure corrected to DFT's, to 45% of their starting temperature, and then to 300 K in a few ps. VASP, in r²SCAN at one k-point, without spin, then relaxed each glass's atoms and volume at 0 K. So fast a quench leaves more disorder than a real glass has, and the composition may really crystallise or unmix.", "cell": "Number 3 of 6. One cell's values scatter about the glass's.", "atoms_in_the_cell": {"Cu": 74, "Y": 26}, "structure": {"method": "A learned potential's quench, relaxed in r²SCAN by VASP.", "cubic_cell_side_angstrom": 11.79, "positions_angstrom": {"Cu": [[2.56, 10.85, 7.0], [4.05, 10.61, 4.62], [0.87, 5.85, 8.51], [5.19, 11.62, 6.72], [0.17, 1.83, 10.83], [11.47, 11.1, 7.48], [8.94, 9.03, 10.53], [9.22, 0.14, 5.02], [10.97, 6.05, 3.11], [9.14, 4.06, 6.55], [7.59, 10.34, 1.8], [10.37, 6.0, 7.59], [11.41, 10.07, 2.06], [4.4, 2.87, 2.68], [2.18, 9.16, 5.15], [3.64, 1.37, 8.08], [10.42, 0.52, 2.71], [7.13, 3.86, 1.43], [4.18, 1.54, 10.52], [5.8, 6.31, 10.43], [0.53, 9.59, 11.65], [7.17, 4.72, 5.1], [7.99, 0.68, 3.05], [9.73, 9.74, 6.0], [3.32, 0.56, 2.49], [1.19, 1.26, 7.28], [2.88, 9.0, 11.32], [1.84, 8.51, 9.22], [4.6, 5.85, 8.4], [6.98, 7.98, 2.81], [5.14, 10.55, 2.39], [9.36, 8.13, 8.28], [5.51, 3.73, 7.44], [1.09, 1.58, 3.09], [4.83, 4.14, 0.4], [4.26, 8.07, 9.49], [11.5, 5.06, 5.56], [11.24, 2.27, 1.3], [4.31, 3.69, 9.6], [11.62, 8.52, 4.0], [8.24, 5.66, 2.89], [4.55, 8.32, 3.63], [10.28, 1.44, 6.61], [0.51, 3.99, 2.93], [6.78, 8.49, 9.36], [10.56, 0.77, 9.12], [7.29, 10.58, 11.18], [8.31, 6.71, 10.51], [4.68, 5.81, 5.93], [2.67, 6.93, 7.38], [7.11, 6.17, 0.73], [7.47, 8.66, 6.91], [2.58, 3.73, 4.08], [0.37, 4.32, 10.65], [9.7, 2.55, 10.67], [3.54, 11.36, 0.21], [0.8, 5.51, 1.0], [6.06, 1.64, 8.63], [5.53, 0.78, 3.84], [8.72, 2.06, 1.11], [6.45, 7.24, 5.09], [3.02, 7.2, 1.46], [9.54, 4.84, 9.59], [2.04, 2.67, 9.46], [9.51, 10.07, 3.5], [7.77, 1.01, 10.34], [4.92, 3.55, 5.02], [6.75, 2.82, 3.45], [0.96, 0.14, 1.04], [0.57, 2.7, 5.28], [8.61, 2.43, 8.43], [11.02, 9.86, 9.49], [2.91, 4.86, 1.93], [0.43, 7.74, 1.62]], "Y": [[0.21, 8.31, 6.99], [4.6, 8.65, 6.7], [11.33, 3.35, 8.16], [3.19, 1.29, 5.24], [5.35, 5.63, 2.93], [6.91, 10.17, 4.65], [9.38, 8.04, 1.52], [10.0, 11.53, 0.01], [2.35, 2.59, 0.61], [2.36, 9.72, 2.33], [9.25, 7.06, 5.09], [9.71, 3.19, 3.89], [11.27, 7.19, 10.5], [8.45, 10.97, 8.2], [7.34, 5.96, 7.74], [1.95, 6.54, 4.22], [0.23, 11.31, 4.82], [5.09, 10.89, 9.49], [1.65, 11.49, 9.72], [9.9, 4.69, 0.71], [2.82, 5.88, 10.7], [2.69, 4.12, 7.04], [7.16, 1.88, 6.05], [5.5, 8.57, 0.41], [5.96, 1.07, 0.92], [7.02, 3.78, 10.42]]}}, "density": {"method": "The volume that VASP's r²SCAN gave after the learned potential's quench.", "known_error": "Against 31 measured amorphous metals it was 3% high on average, and its root-mean-square error in a change was 9%.", "g_per_cm3": 7.11}, "resistivity": {"method": "Calculated by the Kubo–Greenwood formula, in r²SCAN without spin, by our plane-wave PAW DFT code, at 500 eV on a shifted 3×3×3 mesh. The formula's delta function is broadened to a half-width of 0.1 eV at 1/e of its height. The conductivity is averaged over the axes. The structure is VASP's relaxed one, with no thermal motion, so the temperature enters only by the Fermi function. Spin–orbit coupling, localisation beyond the cell, and a real sample's impurities, voids and surfaces are left out.", "known_error": "It narrowly missed our bar on 93 measured amorphous metals with under 40% of Mn, Fe and Co. It was about 10% low on average, and the root-mean-square error of the logarithm was 26% (32% among films), against 53% for one constant. By a split made afterwards, the 71 that are based on transition metals give 21% against 28%, with 83% of clearly different pairs in the right order, where our bar is 85%. All ten that measure over 300 µΩ cm came out at 0.4 to 0.7 of that. Only one of the 93 held nitrogen, and none was a boride or phosphide of an early transition metal.", "at_300_k_microohm_cm": 119.0, "at_other_broadenings_microohm_cm": {"0.05 eV": 128.0, "0.2 eV": 120.0, "0.4 eV": 124.0}, "notes_on_the_results": {"cautions": ["Among the checked alloys that were calculated at 100 to 200 µΩ cm, one constant did as well as this method (22%), so a small difference from another such alloy may not be real."]}}, "density_of_states": {"method": "Our sums over the same levels, in r²SCAN without spin, by our plane-wave PAW DFT code, each broadened by exp(−x²/s²) with s = 0.15 eV, and counting both spins.", "known_error": "It wasn't checked against measurements. A measured Sommerfeld coefficient is larger than the bare one, by the electrons' coupling to vibrations and spins.", "at_the_fermi_level_per_ev_and_atom": 0.5}, "run_times": ["r²SCAN ground state and Kubo–Greenwood sums in our DFT code (100 atoms): 417 s on 16 vCPUs (AMD EPYC)."]}